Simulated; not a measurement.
{"material": "amorphous Al₅₆B₄₄ oxynitride with 31% N", "family": "silicate glasses and oxynitrides", "design": {"base": "Al", "second": "B", "second_percent": 44, "third": null, "third_percent": 0, "fourth": null, "fourth_percent": 0, "nitrogen": 31}, "nominal_atomic_percent": {"Al": 24.36, "B": 19.14, "N": 17.51, "O": 38.98}, "method": "One cell of this glass, which learned potentials quenched from the melt and DFT then relaxed. One cell's values scatter about the glass's. Springs kept the hot anions from pairing. So fast a quench leaves more disorder than a real glass has, and the composition may really crystallise or unmix. VASP then calculated the cells in r²SCAN+rVV10 at one k-point, without spin. A cell counts as relaxed if no force is over 0.15 eV/Å. A learned potential proposes how the ions follow a strain or a field, and directions in which it slides are pinned. That can leave one cell's modulus a fifth too high. The moduli are Voigt's averages, an upper bound. Neighbours are counted within 1.32 times the cation's usual distance to its three nearest anions, and their means are over the cations. The mean bond length averages each kind of bond's median. The formation energy is from the elements' crystals and molecules, whose runs had their own cutoff and k-meshes, with no correction. The electrons' responses are plain r²SCAN's. The spectrum is of independent electrons on a finer mesh, with the empty bands raised by HSE06's shift. Tauc's line is fitted where α is 30,000 to 200,000 per cm, and no gap is given where it ends well below the cells' lowest transitions. The index is at 633 nm, from ε∞ in a finite field, with that spectrum's dispersion.", "check_against_measurements": {"summary": "Against measurements on dense films and bulk glasses of oxides and oxynitrides, this method's mean error, and its root-mean-square error in a change, were: density 1% low and 5% (45 cases); Young's modulus 18% low and 21% (29 cases); index 1% high and 3% (34 cases); dielectric constant κ 3% low and 37% (76 cases); Tauc gap 13% low and 23% (31 cases, and 1 with no value). Over amorphous materials of all sorts, they were 1% high and 2% for 50 bond lengths, and 1% high and 13% for 53 coordination numbers. No formation energy or thermal conductivity was compared.", "properties": {"density": {"bar": "met", "least_change_taken_as_resolved": "12%"}, "Young's modulus": {"bar": "missed, with an error in a change of 21% (23% among films), against a bar of 11% and 64% for predicting no change", "least_change_taken_as_resolved": "26%"}, "refractive index": {"bar": "missed, with an error in a change of 4.1% among films, against a bar of 3.5% and 19% for predicting no change", "least_change_taken_as_resolved": "7%"}, "dielectric constant κ": {"bar": "missed, with an error in a change of 37% (45% among films), against a bar of 15% and 90% for predicting no change", "least_change_taken_as_resolved": "57%"}, "Tauc gap": {"bar": "missed, with an error in a change of 23%, against a bar of 9% and 39% for predicting no change", "least_change_taken_as_resolved": "26%"}, "mean bond length": {"bar": "missed, with an error in a change of 2.7% among films, against a bar of 2% and 22% for predicting no change", "least_change_taken_as_resolved": "4%"}, "mean coordination number": {"bar": "missed, with an error in a change of 13% (15% among films), against a bar of 10% and 69% for predicting no change", "least_change_taken_as_resolved": "17%"}}}, "caution": "Some of these results are doubtful; see the notes after them.", "atoms_in_the_cell": {"Al": 24, "B": 19, "N": 17, "O": 39}, "density_g_per_cm3": 2.756, "youngs_modulus_gpa": 157.57, "mean_coordination": 3.86, "mean_bond_length_angstrom": 1.695, "formation_energy_ev_per_atom": -2.344, "static_dielectric_constant": 7.241, "refractive_index": 1.741, "tauc_gap_ev": 5.207, "bulk_modulus_gpa": 121.258, "shear_modulus_gpa": 61.387, "electronic_dielectric_constant": 2.971, "hse06_gap_between_levels_at_gamma_ev": 4.433, "failures": [], "structure_from_the_learned_potential": {"cubic_cell_side_angstrom": 10.119, "positions_angstrom": {"Al": [[7.482, 6.411, 2.127], [6.024, 10.062, 7.292], [4.926, 3.884, 3.937], [8.092, 3.072, 0.521], [5.294, 8.706, 1.608], [1.328, 6.145, 1.608], [5.506, 2.292, 9.287], [2.798, 3.758, 10.07], [0.971, 0.236, 3.584], [3.542, 1.615, 2.319], [7.298, 8.764, 9.938], [0.684, 2.871, 1.626], [8.637, 1.76, 3.169], [7.613, 4.12, 7.711], [0.731, 7.186, 8.57], [0.418, 8.412, 6.229], [3.439, 7.904, 6.746], [2.39, 1.903, 5.344], [8.232, 4.148, 4.717], [0.948, 1.723, 9.169], [0.554, 3.854, 7.41], [4.65, 5.216, 8.284], [7.99, 9.57, 5.033], [4.281, 6.152, 1.653]], "B": [[1.858, 7.635, 4.258], [7.25, 1.889, 5.849], [9.441, 7.725, 0.62], [8.183, 5.724, 10.113], [2.92, 9.091, 1.86], [8.7, 9.245, 7.691], [9.775, 5.772, 6.411], [9.136, 4.791, 2.36], [4.078, 6.442, 4.522], [4.87, 7.254, 9.397], [8.361, 9.506, 2.146], [3.068, 4.027, 6.154], [5.852, 7.94, 5.75], [3.497, 1.15, 7.801], [6.013, 5.339, 5.787], [0.604, 9.635, 0.918], [10.074, 1.011, 6.445], [9.949, 6.583, 4.016], [6.66, 0.918, 1.285]], "N": [[6.432, 4.523, 4.755], [8.082, 7.145, 0.432], [7.486, 9.569, 8.326], [8.825, 5.967, 3.312], [1.606, 9.521, 1.954], [8.091, 4.836, 1.164], [7.546, 1.872, 1.735], [9.289, 9.874, 6.443], [1.088, 6.852, 3.331], [8.761, 9.94, 3.45], [9.066, 4.48, 6.381], [9.885, 6.839, 5.48], [6.947, 9.571, 1.553], [3.08, 7.286, 4.956], [0.56, 7.077, 0.233], [5.057, 8.719, 6.56], [9.356, 9.059, 1.158]], "O": [[6.76, 0.594, 5.762], [1.807, 8.119, 7.398], [0.673, 1.228, 5.311], [6.958, 2.671, 6.861], [5.255, 6.531, 5.405], [4.37, 3.695, 9.234], [7.054, 3.126, 9.212], [4.032, 9.947, 2.073], [4.096, 7.011, 8.292], [5.401, 8.414, 9.877], [7.059, 8.093, 5.194], [3.088, 0.875, 6.553], [2.589, 1.24, 3.751], [0.086, 1.901, 7.528], [3.807, 3.315, 5.223], [1.458, 3.619, 8.943], [1.79, 3.503, 6.147], [0.416, 4.62, 1.858], [1.335, 8.888, 4.714], [8.101, 2.255, 4.85], [4.136, 5.533, 3.464], [5.82, 7.045, 2.227], [8.267, 5.34, 8.848], [2.844, 5.276, 0.992], [9.484, 8.141, 7.973], [6.153, 5.212, 7.186], [4.72, 2.823, 2.646], [3.498, 7.814, 1.593], [8.897, 3.631, 3.164], [2.39, 2.529, 1.19], [2.737, 1.453, 8.844], [0.754, 0.122, 9.853], [0.257, 1.684, 2.778], [3.494, 4.969, 6.973], [0.548, 5.722, 7.54], [9.793, 2.548, 0.199], [5.557, 1.173, 0.491], [4.93, 1.159, 8.013], [5.12, 6.045, 10.025]]}}, "structure_relaxed_by_dft": {"cubic_cell_side_angstrom": 10.11, "positions_angstrom": {"Al": [[7.465, 6.381, 2.128], [6.023, 10.06, 7.287], [4.916, 3.876, 3.924], [8.09, 3.051, 0.524], [5.286, 8.683, 1.633], [1.325, 6.134, 1.6], [5.506, 2.29, 9.274], [2.802, 3.748, 10.053], [0.971, 0.243, 3.582], [3.545, 1.607, 2.306], [7.286, 8.764, 9.949], [0.692, 2.866, 1.626], [8.637, 1.765, 3.177], [7.609, 4.117, 7.71], [0.722, 7.183, 8.563], [0.422, 8.41, 6.226], [3.433, 7.913, 6.745], [2.391, 1.908, 5.328], [8.22, 4.15, 4.708], [0.945, 1.719, 9.156], [0.549, 3.855, 7.41], [4.65, 5.215, 8.274], [7.995, 9.55, 5.034], [4.267, 6.138, 1.658]], "B": [[1.856, 7.632, 4.246], [7.254, 1.885, 5.847], [9.413, 7.731, 0.619], [8.18, 5.714, 10.104], [2.918, 9.084, 1.858], [8.692, 9.247, 7.699], [9.759, 5.772, 6.402], [9.129, 4.781, 2.359], [4.07, 6.444, 4.514], [4.86, 7.256, 9.397], [8.364, 9.511, 2.147], [3.06, 4.029, 6.146], [5.855, 7.931, 5.762], [3.495, 1.152, 7.792], [6.009, 5.333, 5.779], [0.611, 9.627, 0.899], [10.066, 1.021, 6.433], [9.94, 6.579, 4.005], [6.647, 0.911, 1.294]], "N": [[6.416, 4.505, 4.753], [8.055, 7.138, 0.441], [7.482, 9.579, 8.334], [8.811, 5.958, 3.315], [1.609, 9.527, 1.937], [8.087, 4.818, 1.162], [7.535, 1.86, 1.747], [9.288, 9.877, 6.45], [1.092, 6.841, 3.319], [8.768, 9.926, 3.455], [9.053, 4.483, 6.368], [9.89, 6.838, 5.471], [6.937, 9.551, 1.575], [3.077, 7.297, 4.946], [0.537, 7.072, 0.239], [5.055, 8.718, 6.555], [9.342, 9.075, 1.138]], "O": [[6.758, 0.586, 5.748], [1.802, 8.123, 7.397], [0.677, 1.236, 5.299], [6.963, 2.658, 6.87], [5.25, 6.526, 5.399], [4.371, 3.687, 9.213], [7.055, 3.118, 9.209], [4.039, 9.935, 2.092], [4.087, 7.011, 8.284], [5.395, 8.415, 9.881], [7.075, 8.074, 5.224], [3.083, 0.88, 6.542], [2.591, 1.243, 3.737], [0.084, 1.913, 7.518], [3.79, 3.309, 5.204], [1.451, 3.612, 8.94], [1.781, 3.502, 6.147], [0.424, 4.608, 1.87], [1.316, 8.887, 4.699], [8.116, 2.254, 4.858], [4.109, 5.521, 3.462], [5.81, 7.023, 2.24], [8.271, 5.334, 8.836], [2.837, 5.267, 0.974], [9.461, 8.122, 7.954], [6.152, 5.202, 7.183], [4.714, 2.832, 2.617], [3.493, 7.802, 1.598], [8.882, 3.621, 3.164], [2.391, 2.524, 1.186], [2.735, 1.456, 8.838], [0.767, 0.105, 9.809], [0.257, 1.681, 2.771], [3.499, 4.97, 6.961], [0.549, 5.719, 7.536], [9.786, 2.532, 0.205], [5.55, 1.17, 0.485], [4.928, 1.161, 8.004], [5.11, 6.037, 10.02]]}}, "notes_on_the_results": {"known_limit": "Over the 6 cells of amorphous Al₅₆B₄₄ oxynitride with 31% N, 6 of the 115 B atoms have only two neighbours. The learned potential's fast quench often leaves such atoms, so boron's coordination here, and the properties that depend on it, needn't be a real glass's."}, "run_times": ["melt and quench on the learned potential PET-MAD-S 1.6 (with VASP's single points, to correct its pressure), 6 runs (99 to 101 atoms): 5,731 to 6,904 s each on 4 vCPUs (AMD EPYC).", "r²SCAN+rVV10 relaxation in VASP, 6 runs (99 to 101 atoms): 229 to 369 s each on 16 vCPUs (AMD EPYC, Intel Xeon).", "r²SCAN response to a field in VASP, 4 runs (99 to 101 atoms): 457 to 1,002 s each on 16 vCPUs (AMD EPYC, Intel Xeon).", "r²SCAN+rVV10 force constants in VASP, 4 runs (99 to 101 atoms): 305 to 664 s each on 16 vCPUs (AMD EPYC).", "r²SCAN+rVV10 elastic constants in VASP, 5 runs (99 to 101 atoms): 532 to 1,646 s each on 16 vCPUs (AMD EPYC, Intel Xeon).", "HSE06 levels in VASP, 4 runs (99 to 101 atoms): 81 to 107 s each on 16 vCPUs (AMD EPYC, Intel Xeon).", "r²SCAN optical spectrum in VASP, 4 runs (99 to 101 atoms): 348 to 437 s each on 16 vCPUs (AMD EPYC, Intel Xeon).", "r²SCAN+rVV10 elastic constants in VASP, with no result: 955 s on 16 vCPUs (AMD EPYC)."]}